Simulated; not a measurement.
{"what": "The least recoil energy that knocks HfF off a surface, as in sputtering and in the ion step of plasma atomic layer etching", "surface": "amorphous HfO₂ with 6.7 OH per nm², then modified (OH replaced by F: 8 in the cell, or 6.7 per nm²)", "kick": "It's given to the group HfF, led by its Hf, along the outward normal. All its atoms get the same velocity, whereas a real collision usually hits one. Of a recoil of the Hf alone, only 90% would be the motion of the group as a whole, so its threshold could be quite different.", "series": "Other records change the material, its ending, the modifier, its coverage, the kicked atoms or the angle.", "method": "Born–Oppenheimer molecular dynamics in plane-wave PAW DFT, with r²SCAN in VASP, a cutoff of 400 eV and no dipole correction. It has Γ alone, Gaussian smearing of 0.08 eV, whose free energy it follows, and the PAW files F, H, Hf_pv and O.", "search": "The kicked atoms are given one common velocity, and the rest start still, at 0 K. Velocity Verlet moves them on VASP's forces, with no thermostat and a time step that keeps each move under about 0.1 Å. As bonds stretch, the electrons are solved again from spin-polarised starts, and a lower state is taken. A trial near the threshold then goes back to about where that state became the lower. The energy that it still gains is added to the outward motion of the kicked atoms and their ligands. A trial ends once the leading atom has turned back, or has come clear, with whatever it carries, by 2.5 Å more than the covalent radii's sum and at least 4 Å, or by 0.8 Å less once it's over the whole slab and pulled by under 0.2 eV/Å. One that does neither in 1.6 ps or 700 steps, or that nears the slab's next image, counts as not leaving. One that is clear counts as leaving if it has energy to spare. That is its kinetic energy along the normal, less the binding that remains and the numerical drift of the total energy, of which a hot molecule, or one with atoms that weren't kicked, is charged only its rise's share. The binding comes from the slab and the fragment calculated apart, each neutral and as it stands. Kicks are tried until one that takes it off and one that doesn't lie within 6%. That assumes that a stronger kick never does less, which can fail where the atom runs into others or can take them with it. Where that seemed likely, a weaker kick was tried too.", "limits": "This is one site and one direction, and counts only the first flight. What leaves is taken to be neutral, and the electrons stay in their lowest state that was found. Their total spin is free to change, which a real flight may be too quick for, and would then cost more. There are no vibrations, which would spread the threshold, and no spin–orbit coupling, which would lower it for a heavy open-shell atom. It isn't the ion energy at which sputtering begins, since an ion passes on only part of its energy, and that has to be turned outwards.", "check_against_measurements": "Three thresholds in r²SCAN were checked against electron-beam damage. A threshold's largest part is the energy to free an atom, which was checked by 24 elements' cohesive energies, without zero-point or spin–orbit terms. In r²SCAN those are a mean of 0.36 eV (6%) off, and the differences between elements 0.51 eV (25%), of which 94% have the right sign. The three thresholds meet the marks that were set beforehand, and those differences miss theirs, of 20%. Neither check has a surface of this sort, so it's unchecked.", "slab": "Hf₂₈F₈H₆O₅₅, over 119 Å². The slab was cut from a glass that the learned potential PET-MAD-S 1.6 quenched from the melt, and that r²SCAN+rVV10 relaxed to zero stress. Its lower part is held, and carries three split water molecules. That potential placed the water, and annealed the slab, and r²SCAN+rVV10 then chose among several forms. Of the surface before its modification: This is one patch of 1.2 nm² of one glass, whose sites differ from each other and from other patches'. The modified layer is the lowest, in r²SCAN+rVV10 in our DFT code, of those that learned potentials proposed after 9,736 trial structures. A plasma leaves a layer that is less ordered, and often thicker. Its lattice is r²SCAN+rVV10's, from our DFT code. Its free atoms were relaxed in r²SCAN in VASP, to a largest force of 0.04 eV/Å.", "threshold_in_r²SCAN": {"eV": 16.6, "between_eV": [16.03, 16.91], "found": "where the spare energy vanishes, by interpolation", "the_Hf_leaves_just_above_it_as": "HfF₃O"}, "the_kicked_atoms": {"about": "In r²SCAN, before the kick. Bonds are judged by distance, up to 1.25 times the covalent radii's sum, but none is counted between a compound's cations, and only one for an H on a non-metal. Bader's charges scatter by about 0.1 e between like atoms.", "kicked_mass_Da": 197.5, "depth_of_the_Hf_under_the_highest_atom_Å": 1.9, "bonds_to_the_rest_Å": {"Hf–O": [1.95, 2.1], "Hf–F": [2.1, 2.11, 2.17]}, "bonds_within_the_group_Å": {"Hf–F": [1.9]}, "Bader_charges_e": {"the_kicked_Hf": 2.71, "the_whole_group": 2.03, "mean_of_the_atoms_that_hold_it": {"F": -0.74, "O": -1.27}}, "the_slab's_gap_on_these_k_points_eV": 4.32}, "frozen_removal_energy": {"about": "The energy to take the kicked atoms far away with every atom frozen, theirs and the slab's, as single points on the r²SCAN structure. The slab and the free atoms are each neutral, and each the lowest that a few starting spins led to. The other methods start from r²SCAN's electronic states, and only rVV10 has long-range dispersion. Nothing relaxes, so it's more than a desorption energy.", "eV": {"r²SCAN": 20.04, "r²SCAN+rVV10": 20.31, "PBEsol": 19.75, "RPBE": 17.78, "HSE06": 20.33}, "the_methods": "agree that it costs energy", "spread_eV": 2.55, "spread_%_of_r²SCAN's": 12.7, "moments_in_r²SCAN_μB": {"free HfF": 1, "the slab that is left": 3.0}}, "trials_in_r²SCAN": [{"kick_eV": 16.03, "outcome": "HfF₃O comes clear, but would fall back", "after_fs": 288, "steps_calculated": 105, "highest_rise_of_the_group's_centre_Å": 4.16, "kinetic_energy_along_the_normal_eV": 0.8, "binding_that_remains_eV": 1.11, "spare_eV": -0.48, "gained_by_changes_of_spin_state_eV": 0.01, "drift_of_the_total_energy_%_of_the_kick": 2.4}, {"kick_eV": 16.91, "outcome": "HfF₃O leaves", "after_fs": 241, "steps_calculated": 93, "highest_rise_of_the_group's_centre_Å": 4.17, "kinetic_energy_along_the_normal_eV": 1.44, "binding_that_remains_eV": 0.93, "spare_eV": 0.3, "gained_by_changes_of_spin_state_eV": 0.02, "drift_of_the_total_energy_%_of_the_kick": 2.5}, {"kick_eV": 21.97, "outcome": "HfF₃O leaves", "after_fs": 152, "steps_calculated": 85, "highest_rise_of_the_group's_centre_Å": 3.98, "kinetic_energy_along_the_normal_eV": 5.08, "binding_that_remains_eV": 1.28, "spare_eV": 3.62, "gained_by_changes_of_spin_state_eV": 0.03, "drift_of_the_total_energy_%_of_the_kick": 1.6}, {"kick_eV": 28.35, "outcome": "HfF₃O leaves", "after_fs": 121, "steps_calculated": 78, "highest_rise_of_the_group's_centre_Å": 3.91, "kinetic_energy_along_the_normal_eV": 8.52, "binding_that_remains_eV": 0.73, "spare_eV": 7.6, "gained_by_changes_of_spin_state_eV": 0.04, "drift_of_the_total_energy_%_of_the_kick": 1.1}], "the_slowest_flight_that_left": {"about": "In r²SCAN, after the kick of 16.91 eV. The rise, the kinetic energy and the pull are along the normal, for the centre of mass of the kicked atoms with any ligands that hung on them, less any that have broken away. Their moment is that within the PAW spheres, which hold only part of it.", "columns": ["fs", "rise_Å", "kinetic_energy_eV", "the_cell's_potential_energy_eV", "pull_back_eV_per_Å", "moment_μB"], "rows": [[14.26, 0.57, 14.98, 1.74, 5.97, 0.0], [26.52, 1.01, 11.77, 4.01, 8.28, 0.0], [42.92, 1.51, 7.42, 6.51, 8.77, 0.0], [66.58, 2.05, 3.77, 9.01, 4.54, 0.0], [95.23, 2.51, 1.84, 11.09, 2.04, 0.0], [133.89, 3.03, 1.76, 11.53, 1.91, 0.0], [173.86, 3.53, 1.53, 12.09, 2.68, 0.0], [222.71, 4.0, 0.88, 12.31, 0.82, 0.01]], "hardest_pull_eV_per_Å": 8.88, "at_a_rise_of_Å": 1.43, "as_HfF₃O_comes_clear": {"angle_from_the_normal_deg": 18, "kinetic_energy_of_its_sideways_motion_eV": 0.15, "kinetic_energy_of_its_rotation_and_vibration_eV": 1.57, "kinetic_energy_of_the_slab_eV": 1.72, "largest_move_of_an_atom_of_the_slab_Å": 1.33}}, "tests_of_the_method": {"The frozen removal energy in r²SCAN on a shifted 2×2 mesh": {"eV": 20.04, "difference_eV": 0.0, "difference_%": 0.0}}, "structure": {"about": "In Å, with atoms counted from 0.", "cell": [[11.045, 0.0, 0.0], [-0.301, 10.819, 0.0], [0.0, 0.0, 27.0]], "symbols": ["O", "O", "O", "Hf", "Hf", "O", "O", "O", "Hf", "O", "Hf", "Hf", "O", "O", "O", "O", "O", "Hf", "O", "Hf", "Hf", "O", "O", "O", "O", "O", "O", "Hf", "O", "O", "Hf", "O", "Hf", "Hf", "O", "Hf", "O", "O", "O", "Hf", "O", "H", "H", "O", "H", "H", "O", "H", "H", "O", "Hf", "O", "O", "O", "O", "O", "Hf", "Hf", "O", "O", "Hf", "O", "O", "Hf", "O", "O", "O", "O", "Hf", "O", "Hf", "O", "Hf", "O", "O", "O", "O", "Hf", "Hf", "Hf", "Hf", "O", "O", "O", "Hf", "O", "O", "Hf", "O", "F", "F", "F", "F", "F", "F", "F", "F"], "positions": [[4.261, 1.958, 4.916], [9.528, 8.735, 4.066], [10.165, 4.413, 4.75], [1.026, 4.792, 4.981], [-0.088, 9.996, 4.558], [4.146, 7.474, 2.655], [6.901, 8.256, 4.61], [1.971, 3.436, 3.627], [3.057, 7.979, 4.209], [5.046, 4.194, 6.951], [2.333, 1.742, 4.914], [5.618, 2.347, 6.356], [9.872, 0.572, 5.287], [7.57, 2.533, 5.751], [1.544, 9.102, 3.87], [0.983, 5.385, 6.872], [2.018, 6.307, 4.3], [8.725, 8.243, 5.782], [9.403, 6.454, 6.39], [8.717, 4.309, 6.109], [5.617, 9.168, 6.042], [10.53, 9.066, 6.431], [4.279, 2.08, 8.061], [5.564, 0.263, 6.567], [1.72, 0.124, 5.932], [3.958, 7.954, 6.117], [6.887, 7.56, 6.973], [8.797, 1.012, 6.78], [7.66, 9.826, 6.836], [9.74, 2.813, 7.216], [-0.152, 6.857, 7.828], [7.726, 4.499, 7.956], [0.732, 10.249, 7.7], [0.517, 3.438, 7.92], [1.548, 3.061, 6.13], [6.206, 5.764, 7.69], [1.466, 8.172, 7.661], [6.846, 1.814, 8.203], [5.192, 9.052, 8.168], [3.387, 7.977, 8.179], [6.962, 5.309, 5.578], [6.879, 6.044, 4.958], [6.892, 8.544, 3.691], [1.034, 0.885, 3.479], [0.503, 1.544, 3.021], [2.618, 3.776, 3.006], [4.565, 9.685, 4.312], [4.377, 10.627, 4.22], [3.936, 6.808, 2.0], [4.203, 6.122, 8.364], [4.117, 3.97, 8.887], [9.34, 8.107, 8.722], [10.046, 0.166, 8.223], [10.321, 5.041, 8.634], [5.953, 4.482, 9.737], [2.828, 10.212, 8.556], [5.167, 0.314, 8.62], [7.329, 8.74, 8.744], [1.03, 1.487, 8.36], [3.914, 2.91, 10.747], [7.561, 3.059, 9.532], [0.014, 3.142, 10.22], [0.304, 6.939, 9.972], [4.168, 5.135, 13.059], [6.681, 6.936, 9.401], [0.474, 9.853, 9.813], [4.488, 0.225, 10.586], [6.652, 10.527, 9.459], [10.85, 1.036, 10.013], [8.386, 4.327, 10.929], [10.236, 5.162, 10.618], [8.921, 1.67, 10.139], [2.337, 10.256, 10.636], [2.143, 4.015, 9.125], [6.62, 1.96, 10.96], [7.881, 8.942, 10.768], [2.853, 8.084, 10.148], [9.881, 8.529, 10.697], [7.097, 5.898, 11.015], [7.922, 0.174, 11.118], [4.931, 1.677, 11.947], [1.68, 1.256, 11.065], [9.631, 10.535, 11.385], [0.765, 5.079, 11.804], [1.922, 3.43, 11.099], [8.991, 6.693, 11.238], [3.169, 5.389, 11.235], [1.869, 6.945, 11.468], [5.827, 5.974, 12.466], [2.175, 9.085, 12.245], [5.255, 3.341, 13.138], [3.746, 0.671, 13.103], [6.595, 0.204, 12.667], [0.066, 7.921, 12.258], [2.703, 3.533, 13.038], [2.841, 6.756, 13.292], [4.176, 5.231, 14.954]], "held_atoms": [0, 1, 2, 3, 4, 5, 6, 7, 8, 9, 10, 11, 12, 13, 14, 15, 16, 17, 18, 19, 20, 21, 22, 23, 24, 25, 26, 27, 28, 29, 30, 31, 32, 33, 34, 35, 36, 37, 38, 39, 40, 41, 42, 43, 44, 45, 46, 47, 48], "kicked_atoms": [63, 96], "direction_of_the_kick": [0, 0, 1], "moves_of_over_0.2_Å_by_the_end_of_the_trial_at_16.91_eV": {"O 59": [-0.04, -0.18, 0.64], "Hf 60": [-0.15, -0.11, 0.13], "Hf 63": [0.52, -0.03, 4.29], "Hf 72": [0.0, 0.12, 0.19], "O 73": [0.07, -0.29, -0.03], "O 74": [-0.18, -0.17, 0.07], "Hf 77": [-0.03, 0.2, -0.01], "Hf 80": [0.04, -0.35, 0.36], "O 81": [-0.13, -0.07, 0.15], "O 83": [-0.18, -0.14, 0.25], "Hf 84": [0.1, 0.16, 0.07], "O 86": [-0.47, 0.05, -0.29], "Hf 87": [-0.14, 0.2, -0.09], "O 88": [-0.65, 0.02, 3.34], "F 90": [0.58, -0.99, 0.67], "F 91": [-0.25, -0.45, -0.11], "F 92": [-0.19, -0.48, -0.07], "F 94": [0.19, 0.95, 4.38], "F 95": [1.49, -0.21, 5.0], "F 96": [1.87, -1.52, 2.97]}}, "run_times": ["r²SCAN relaxation in VASP (97 atoms): 755 s on 16 vCPUs (AMD EPYC).", "single point in VASP (r²SCAN), 8 runs (92 to 97 atoms): 161 to 4,740 s each on 16 vCPUs (AMD EPYC, Intel Xeon).", "single points of a free atom or molecule in VASP, in several spin states (r²SCAN), 5 runs (2 to 5 atoms): 85 to 468 s each on 16 vCPUs (AMD EPYC, Intel Xeon).", "a leg of a r²SCAN trajectory in VASP, 18 runs (97 atoms): 2,070 to 5,767 s each on 16 vCPUs (AMD EPYC, Intel Xeon).", "single points in VASP (r²SCAN, r²SCAN+rVV10, PBEsol, RPBE), 2 runs (95 to 97 atoms): 381 to 1,249 s each on 16 vCPUs (Intel Xeon).", "single points of a free atom or molecule in VASP, in several spin states (r²SCAN, r²SCAN+rVV10, PBEsol, RPBE) (2 atoms): 147 s on 16 vCPUs (AMD EPYC).", "r²SCAN single point in VASP, with Bader's charges by critic2 (97 atoms): 172 s on 16 vCPUs (AMD EPYC).", "single points in VASP (r²SCAN, HSE06), 2 runs (95 to 97 atoms): 1,211 to 10,506 s each on 16 vCPUs (AMD EPYC).", "single points of a free atom or molecule in VASP, in several spin states (r²SCAN, HSE06) (2 atoms): 156 s on 16 vCPUs (AMD EPYC)."]}